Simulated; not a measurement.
{"formula": "YZr2Ga2", "space_group": "P4/mbm", "property": "Bader charges", "method": {"name": "r²SCAN, with Bader's analysis of the density", "program": "our DFT code", "known_error": "In our tests on over 100 crystals, our DFT code's and VASP's mean charges of an element differed by 0.01 e in the median, and by about 0.3 e at most, in perchlorates, where our DFT code's match a calculation with all the electrons."}, "notes": ["A Bader charge is not an oxidation state: in a salt it's usually smaller, and in an alloy it also counts how the atoms share the space.", "Our own script averages the atoms' charges, and gives any maximum of the density on a bond between two like atoms of a non-metal or metalloid to those atoms.", "Electrons between the atoms, as in an electride, count as an atom's unless the density has a maximum there."], "caution": "The crystal's structure or ground state is in some doubt; see the notes after the results.", "structure": {"cell": {"a": 7.525, "c": 3.776}, "sites": [["Y", "2a", 0, 0, 0], ["Zr", "4h", 0.1756, 0.6756, 0.5], ["Ga", "4g", 0.3804, 0.8804, 0]], "relaxed_in": "r²SCAN", "starting_structure": "a calculated one from the Alexandria database"}, "values": {"mean_charges_e": {"Y": 1.31, "Zr": 0.95, "Ga": -1.61}, "mean_basin_volumes_Å3": {"Y": 17.5, "Zr": 19.8, "Ga": 24.9}}, "ground_state": {"method": "r²SCAN", "program": "our DFT code", "energy_above_hull_meV_per_atom": 101, "magnetic_order": "ferromagnetic", "kind_of_order_is_decided_in_this_method": false}, "notes_on_the_results": {"notes": ["The remaining notes are on the crystal's structure and ground state.", "The magnetic order is undecided, since the lowest states are too close to rank with confidence. DFT often gives a metal weak moments that the real one lacks, so this one's may not be real."]}, "run_times": {"this_property": ["Our DFT code, r²SCAN single point with Bader charges (10 atoms, 400 k-points, spin-polarised): 31 s on 16 vCPUs (Intel Xeon)."]}}